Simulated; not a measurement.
{"formula": "Rb2OsO2Br4", "space_group": "I4/mmm", "property": "relaxed structure and formation energy", "method": {"name": "r²SCAN+rVV10", "program": "dft"}, "notes": ["A learned potential took the relaxation's first steps, and DFT finished it. No distortion of lower symmetry was looked for, except any that an order of spins or orbitals brings, so the crystal may be unstable against one.", "The values with spin–orbit coupling rest on a further run, with no atom moved. All the others leave it out.", "The hull is built from a list of measured and predicted phases of these elements, in the same method. Most of those were relaxed by a learned potential and then loosely by DFT, which in a few left the potential's cell as it was.", "In our tests the cohesive energies of 22 transition metals missed by 0.4 eV per atom on average, and a compound carries its elements' errors in proportion.", "The formation energy is relative to bcc Rb, hcp Os, O₂ molecules and solid Br₂.", "Our list of phases has no other structure of this formula, so none was compared.", "The gap in r²SCAN+rVV10 is typically 20 to 30% too narrow, by our tests."], "structure": {"cell": {"a": 7.414, "c": 9.222}, "sites": [["Rb", "4d", 0, 0.5, 0.25], ["Os", "2a", 0, 0, 0], ["O", "4e", 0, 0, 0.1879], ["Br", "8h", 0.2442, 0.2442, 0]], "relaxed_in": "r²SCAN+rVV10", "before_relaxation": {"source": "a calculated one, made by putting other elements into a structure from the Materials Project or the Crystallography Open Database and relaxing it with the learned potential PET-OMat", "space_group": "I4/mmm", "cell": {"a": 7.767, "c": 9.568}, "sites": [["Rb", "4d", 0, 0.5, 0.25], ["Os", "2a", 0, 0, 0], ["O", "4e", 0, 0, 0.1835], ["Br", "8h", 0.2354, 0.2354, 0]]}}, "values": {"formation_energy_eV_per_atom": -1.261, "energy_above_hull_meV_per_atom": 31, "cohesive_energy_eV_per_atom": 3.69, "band_gap_eV": 1.9, "gap_is_direct": true, "least_direct_gap_eV": 1.9, "density_g_per_cm3": 4.67, "volume_Å3_per_atom": 28.16, "magnetic_order": "none", "formation_energy_with_spin_orbit_eV_per_atom": -1.26, "band_gap_with_spin_orbit_eV": 1.89, "least_direct_gap_with_spin_orbit_eV": 1.89, "dimensions_of_bonding": 3, "is_polar": false, "nearest_neighbours_Å": {"Os–O": 1.73, "Os–Br": 2.56, "Rb–Br": 3.49}, "neighbours": {"Rb": "8 Br at 3.49 Å and 4 O at 3.75 Å [distorted RbBr₈O₄ cuboctahedron]", "Os": "2 O at 1.73 Å (180° apart) and 4 Br at 2.56 Å [OsO₂Br₄ octahedron]", "O": "1 Os at 1.73 Å and 4 Rb at 3.75 Å", "Br": "1 Os at 2.56 Å and 4 Rb at 3.49 Å"}, "lowest_mixture_of_other_formulas": [{"formula": "Os2O5", "space_group": "C2/c", "share_of_atoms": 0.311, "formation_energy_eV_per_atom": -1.124, "structure_is_from": "OQMD"}, {"formula": "RbBr3", "space_group": "Pnma", "share_of_atoms": 0.267, "formation_energy_eV_per_atom": -1.063, "structure_is_by_analogy": true}, {"formula": "RbBr", "space_group": "Pm-3m", "share_of_atoms": 0.222, "formation_energy_eV_per_atom": -1.985, "structure_is_from": "the Materials Project"}, {"formula": "Rb2OsBr6", "space_group": "Fm-3m", "share_of_atoms": 0.2, "formation_energy_eV_per_atom": -1.087, "structure_is_by_analogy": true}], "energy_above_that_mixture_meV_per_atom": 31}, "notes_on_the_results": {"notes": ["The RbBr in the mixture lies 3 meV per atom below its usual form, which is in space group Fm-3m (COD 9009737).", "No moments survive from a start with parallel spins.", "The band gap is direct, at the zone-boundary point k = (0.5, 0.5, 0). Here k is in the reciprocal axes of the conventional cell."], "on_the_method": {"known_error": "On compounds with a large volume per atom in our tests, it missed measured formation enthalpies by 0.06 eV per atom and volumes by 1.7% on average. Its competing phases and elements may have used any of our builds. Put on one zero, their energies agreed within 0.13 meV per atom in nine of ten, but about one magnetic run in fifty ended in another state."}}, "run_times": {"relaxation_and_ground_state": ["r²SCAN+rVV10 single point, 3 runs (9 atoms): from 5 s (3×3×3 k-mesh) to 20 s (144 k-points) on 4 vCPUs (Intel Xeon), summing to 34 s.", "r²SCAN+rVV10 relaxation (9 atoms, 45 k-points, 5 steps): 14 s on 4 vCPUs (Intel Xeon).", "r²SCAN+rVV10 single point with band energies, 2 runs (9 atoms, 45 k-points): 7 s (bands at 4 k-points) and 16 s (bands at 37 k-points) on 4 vCPUs (Intel Xeon).", "r²SCAN+rVV10+SOC single point with band energies (9 atoms, 3×3×3 k-mesh, bands at 9 k-points): 7 s on 16 vCPUs (Intel Xeon).", "Together these used 6.6 vCPU-minutes."]}}